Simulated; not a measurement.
{"material": "amorphous Sn₇₂In₂₈ oxide", "nominal_atomic_percent": {"In": 9.79, "O": 65.03, "Sn": 25.17}, "how_its_cells_were_made": "The learned potential PET-MAD-S 1.6 cooled 6 melts of about 102 atoms (starting temperature 3400 to 3800 K) at 76 to 84 K/ps, with its pressure corrected to DFT's, to 45% of their starting temperature, and then to 300 K in a few ps. VASP, in r²SCAN+rVV10 without spin, then relaxed each glass's atoms and volume at 0 K. Springs kept the hot anions from pairing. So fast a quench leaves more disorder than a real glass has, and the composition may really crystallise or unmix.", "cell": "Number 1 of 6. One cell's values scatter about the glass's.", "atoms_in_the_cell": {"In": 10, "O": 65, "Sn": 25}, "structure": {"method": "A learned potential's quench, last relaxed in r²SCAN+rVV10 by our DFT code.", "cubic_cell_side_angstrom": 10.843, "positions_angstrom": {"In": [[2.92, 5.45, 9.52], [7.35, 2.53, 1.26], [2.31, 9.48, 3.67], [0.77, 2.25, 3.62], [6.49, 10.83, 3.05], [6.52, 5.54, 1.16], [5.13, 9.72, 5.78], [9.99, 10.72, 2.04], [7.03, 2.05, 6.14], [4.12, 3.09, 0.68]], "O": [[0.73, 2.02, 7.47], [4.03, 8.08, 4.35], [10.23, 1.74, 5.25], [0.82, 0.14, 3.21], [3.6, 5.14, 0.64], [8.77, 5.31, 8.27], [8.76, 0.07, 7.42], [8.34, 4.04, 5.72], [8.25, 4.34, 1.83], [0.46, 10.24, 5.99], [3.02, 9.99, 5.75], [10.74, 1.19, 9.88], [7.75, 0.82, 4.66], [6.34, 5.28, 7.56], [3.23, 1.38, 7.95], [4.21, 7.11, 9.49], [3.31, 5.26, 7.35], [0.47, 4.66, 7.58], [2.99, 3.21, 2.58], [2.03, 7.52, 7.35], [4.54, 10.01, 9.34], [10.24, 7.76, 8.35], [0.49, 3.93, 10.18], [8.57, 8.97, 1.39], [7.66, 6.55, 4.47], [5.57, 2.11, 2.37], [0.15, 4.05, 4.63], [5.0, 5.94, 5.48], [10.4, 2.29, 1.9], [2.56, 9.05, 10.64], [10.13, 7.07, 2.84], [1.53, 9.93, 8.32], [5.24, 2.98, 5.28], [2.42, 1.88, 4.95], [9.22, 8.82, 6.14], [8.01, 0.61, 1.56], [2.18, 7.35, 2.21], [5.98, 0.35, 7.04], [6.09, 3.73, 0.05], [7.37, 7.57, 7.18], [1.32, 7.81, 4.81], [9.86, 6.01, 0.17], [9.27, 10.03, 9.81], [5.07, 0.42, 4.44], [6.76, 7.29, 2.16], [3.42, 10.81, 2.43], [4.99, 5.48, 2.77], [8.53, 2.65, 7.73], [1.32, 6.69, 10.0], [3.18, 3.42, 9.58], [7.07, 0.74, 9.74], [2.15, 0.85, 10.7], [8.62, 3.02, 10.32], [7.02, 8.72, 9.37], [5.83, 2.91, 8.07], [4.74, 1.35, 10.67], [6.84, 5.98, 9.99], [5.71, 9.89, 1.2], [6.59, 8.95, 4.19], [4.62, 8.16, 7.18], [2.43, 5.51, 4.45], [9.35, 9.7, 3.73], [10.17, 6.43, 5.82], [0.8, 5.12, 2.1], [0.25, 9.19, 0.93]], "Sn": [[0.52, 7.15, 1.09], [10.11, 4.05, 0.97], [2.97, 5.42, 2.48], [9.41, 10.77, 5.43], [5.11, 1.02, 8.71], [0.29, 8.25, 6.52], [8.23, 5.94, 6.31], [3.21, 6.87, 5.84], [8.92, 1.23, 9.09], [1.56, 2.33, 9.31], [5.98, 7.15, 8.56], [8.38, 8.05, 3.18], [7.29, 4.14, 9.12], [0.82, 10.21, 10.17], [7.39, 9.91, 0.12], [10.57, 5.76, 9.06], [5.71, 7.01, 3.89], [8.6, 8.97, 8.1], [10.22, 3.38, 6.44], [4.09, 1.97, 3.79], [1.97, 0.64, 6.56], [3.16, 8.69, 8.69], [0.4, 5.96, 4.15], [4.84, 4.26, 6.69], [3.85, 10.5, 0.5]]}}, "density": {"method": "The volume that VASP's r²SCAN+rVV10 gave after the learned potential's quench.", "known_error": "It was 4% from the measured density (root mean square) in 45 oxide glasses and dense films.", "g_per_cm3": 6.72}, "thermal_conductivity": {"method": "Calculated by the harmonic theory of Allen and Feldman, in r²SCAN+rVV10 without spin, by our plane-wave PAW DFT code. That relaxed the cell's atoms again at its volume, to 0.003 eV/Å, and found its force constants by perturbation theory, at 500 eV and Γ. They were interpolated to 4×4×4 wavevectors, with the long-ranged forces of the Born charges. A mode's diffusivity sums its couplings to the others by the heat flux, and we gave that sum's delta function a Gaussian's standard deviation of 1.1 meV, which is four spacings of the lower half of the modes. The modes have Bose–Einstein statistics, and the structure is frozen at every temperature. Anharmonicity, the long free paths of sound waves, any electrons' heat and a film's interfaces are left out.", "known_error": "It usually reads low, and it failed its check on films. For about 55 bulk oxide glasses at room temperature, it gave a median 0.8 of the measured value, and 0.65 to 1.1 for eight in ten. About a quarter of those were measured as diffusivities, which we multiplied by our own heat capacities. For 19 oxide and nitride films the median was 0.8 too, but that range was 0.5 to 1.6, and it predicted the changes between one laboratory's films no better than assuming none. In–Zn and In–Ga–Zn oxides read 0.45 to 0.75, and no oxide of Hf or Zr could be checked. Other temperatures are nearly unchecked, and the cold values can be much lower still, as Si₃N₄'s was at 100 K.", "at_300_k_w_per_m_k": 0.843, "along_x_y_and_z_at_300_k_w_per_m_k": [0.855, 0.813, 0.86], "by_temperature_w_per_m_k": {"100 K": 0.445, "150 K": 0.599, "200 K": 0.71, "250 K": 0.788, "300 K": 0.843, "400 K": 0.91, "500 K": 0.947, "600 K": 0.969}}, "dielectric_response": {"method": "Perturbation theory in r²SCAN+rVV10 by our DFT code, on a shifted 2×2×2 mesh, with the ions' part from the harmonic modes at Γ. One soft mode can dominate that part in a cell.", "known_error": "These weren't themselves checked against measurements. In 356 oxide cells both constants were a median 2% above those of a method in VASP, whose static constant erred by about 25% against measured oxides. That one was 1.6 to 1.8 times too high for five of nine films with much La or Zr, and only 0.4 to 0.6 of the four highest measured constants, those of Nb₂O₅, SrTa₂O₆, LaLuO₃ and a bismuth borate.", "electronic_dielectric_constant": 4.45, "static_dielectric_constant": 17.2, "mean_born_charges_e": {"In": 3.39, "O": -2.1, "Sn": 4.12}}, "run_times": ["r²SCAN+rVV10 relaxation, perturbation theory with a field and Allen–Feldman sums in our DFT code (100 atoms): 706 s on 16 vCPUs (AMD EPYC)."]}